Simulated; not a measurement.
{"formula": "SrAg11Zn", "space_group": "C2/m", "property": "plasma frequency and Fermi velocity", "method": {"name": "r²SCAN", "program": "The DFT code and BoltzTraP2 26.3.1", "known_error": "In our tests on 28 metals, its plasma frequencies missed the measured ones by 13% in the median and were mostly too high, most of all in the magnets Fe and FeSn, at 1.7 and 2.6 times the measured."}, "notes": ["BoltzTraP2 interpolated the bands from 15810 irreducible k-points. The sums over the Fermi surface are at 300 K, without spin–orbit coupling. The plasma frequency is Drude's, unscreened. All electrons are taken to have one mean free path λ, which isn't calculated. Correlations that make electrons heavier are left out."], "values": {"plasma_frequency_eV": 5.89, "rms_fermi_velocity_1e5_m_per_s": 9.19, "resistivity_times_mean_free_path_1e-16_ohm_m2": 13.8, "lowest_plasma_frequency_eV": 5.19, "highest_plasma_frequency_eV": 6.32, "resistivity_times_mean_free_path_along_best_axis_1e-16_ohm_m2": 12.4, "resistivity_times_mean_free_path_along_worst_axis_1e-16_ohm_m2": 16.3}, "structure": {"cell": {"a": 5.435, "b": 13.424, "c": 7.188, "beta": 109.72}, "sites": [["Sr", "2a", 0, 0, 0], ["Ag", "2c", 0, 0, 0.5], ["Ag", "4e", 0.25, 0.25, 0], ["Ag", "8j", 0.0986, 0.3908, 0.2272], ["Ag", "8j", 0.1619, 0.1773, 0.3538], ["Zn", "2d", 0, 0.5, 0.5]], "relaxed_in": "r²SCAN", "starting_structure": "a calculated one from the Alexandria database"}, "ground_state": {"method": "r²SCAN", "program": "dft", "energy_above_hull_meV_per_atom": 12, "magnetic_order": "none"}, "notes_on_the_results": {"notes": ["The plasma frequency is 6.32 eV along b, 6.09 at 7° from c and 5.19 at 7° from the normal to the bc plane, with a root mean square of 5.89. On their own k-mesh, these sums have 0.30 states per eV and atom at the Fermi level.", "The resistivity times λ is 12.4 × 10⁻¹⁶ Ω m² along b, 13.1 at 16° from c and 16.3 at 16° from the normal to the bc plane, with a harmonic mean of 13.8."]}, "run_times": {"this_property": ["r²SCAN single point with band energies, 46 runs (13 atoms, 192 k-points): from 19 s (bands at 340 k-points) to 69 s (bands at 632 k-points) on 16 vCPUs, summing to 25 min.", "BoltzTraP2, band interpolation and Boltzmann transport, 4 runs (13 atoms): from 9 s (6 bands, 114 irreducible k-points) to 21 s (7 bands, 1,845 irreducible k-points) on 4 vCPUs (Intel Xeon), summing to 54 s.", "BoltzTraP2, band interpolation and Boltzmann transport, 2 runs (13 atoms, 7 bands): 76 s (5,392 irreducible k-points) and 15 min (15,810 irreducible k-points) on 32 vCPUs.", "Together these used 16 vCPU-hours."]}}